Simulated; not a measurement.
{"formula": "C8H20BNaO4", "space_group": "P2_12_12", "property": "dielectric response", "method": {"name": "r²SCAN perturbation theory for the field, and r²SCAN+rVV10 finite displacements for the vibrations, at 0 K", "program": "dft", "known_error": "In our tests against measurements, in r²SCAN, electronic permittivities of main-group and closed-shell compounds were typically 4% too high (65 crystals), but no tested crystal was molecular or hydrogen-bonded."}, "notes": ["Harmonic stretches of bonds to H lie several per cent above the real ones.", "The indices and the reflectance, at normal incidence, hold well below the gap and above the vibrations, and the polarisability is by Clausius and Mossotti's relation. A single permittivity is a mean over directions, and the single index and the reflectance follow from the mean electronic permittivity. The principal indices are listed lowest first, and the birefringence is their spread.", "Tensors have x along a and y in the plane of a and b, and a Born tensor is that of the atom at its site's listed position, with a row for each direction of the field. An element's sites are numbered in the structure's order.", "The listed frequencies are harmonic, at Γ and transverse, with each degenerate set given once. Stability away from Γ wasn't calculated.", "The remaining notes are on the crystal's structure and ground state.", "The gap in r²SCAN+rVV10 is typically 20 to 30% too narrow, by our tests."], "caution": "Some of these results are doubtful; see the notes after them.", "structure": {"cell": {"a": 7.314, "b": 14.923, "c": 5.731}, "sites": [["Na", "2a", 0, 0, 0.2377], ["H", "4c", 0.0425, 0.3021, 0.0833], ["H", "4c", 0.0773, 0.1865, 0.7308], ["H", "4c", 0.1181, 0.3743, 0.8584], ["H", "4c", 0.0826, 0.6292, 0.5438], ["H", "4c", 0.1166, 0.4533, 0.2463], ["H", "4c", 0.1252, 0.7376, 0.43], ["H", "4c", 0.2378, 0.1953, 0.341], ["H", "4c", 0.2301, 0.8724, 0.6429], ["H", "4c", 0.2683, 0.2927, 0.9747], ["H", "4c", 0.2537, 0.1163, 0.8349], ["B", "2a", 0, 0, 0.7371], ["C", "4c", 0.1596, 0.34, 0.0184], ["C", "4c", 0.1795, 0.1367, 0.6765], ["C", "4c", 0.1899, 0.6772, 0.4989], ["C", "4c", 0.227, 0.4069, 0.1969], ["O", "4c", 0.0923, 0.0617, 0.5759], ["O", "4c", 0.1251, 0.9549, 0.8992]], "relaxed_in": "r²SCAN+rVV10", "starting_structure": "a measured one from the Crystallography Open Database"}, "values": {"static_permittivity": null, "electronic_permittivity": 2.12, "ionic_permittivity": null, "refractive_index": 1.46, "principal_refractive_indices": [1.432, 1.466, 1.469], "birefringence": 0.037, "reflectance_below_the_gap": 0.034, "electronic_polarisability_Å3_per_formula_unit": 20.3, "static_permittivity_tensor": null, "electronic_permittivity_tensor": [[2.16, 0, 0], [0, 2.15, 0], [0, 0, 2.05]], "born_charges_e": [{"site": "Na", "mean": 1.05, "tensor": [[0.88, -0.01, 0], [0, 0.94, 0], [0, 0, 1.34]]}, {"site": "H1", "mean": -0.01, "tensor": [[-0.07, -0.14, 0.06], [-0.14, -0.01, 0.06], [0.04, 0.02, 0.05]]}, {"site": "H2", "mean": -0.09, "tensor": [[-0.12, 0.07, 0.04], [0.16, -0.16, -0.09], [0.11, -0.06, 0.01]]}, {"site": "H3", "mean": -0.02, "tensor": [[0.07, 0.05, -0.07], [0.03, 0, 0.05], [-0.05, 0.15, -0.12]]}, {"site": "H4", "mean": -0.01, "tensor": [[-0.06, -0.16, 0.08], [-0.09, -0.05, 0.01], [0.08, 0.06, 0.07]]}, {"site": "H5", "mean": -0.11, "tensor": [[-0.21, 0.17, 0.1], [0.06, -0.11, -0.04], [0.07, -0.1, -0.02]]}, {"site": "H6", "mean": -0.01, "tensor": [[0.03, 0.14, -0.05], [0.12, -0.1, 0.11], [-0.01, 0.07, 0.05]]}, {"site": "H7", "mean": -0.01, "tensor": [[-0.02, 0.01, -0.06], [0.03, 0.1, 0.08], [-0.14, 0.03, -0.12]]}, {"site": "H8", "mean": -0.08, "tensor": [[0.01, 0.01, 0.01], [-0.02, -0.04, -0.13], [-0.09, -0.07, -0.2]]}, {"site": "H9", "mean": -0.02, "tensor": [[-0.08, 0.09, 0.03], [0.16, -0.04, -0.05], [0.07, -0.04, 0.06]]}, {"site": "H10", "mean": -0.08, "tensor": [[-0.05, 0.03, -0.15], [-0.02, 0.01, -0.01], [-0.1, 0.11, -0.2]]}, {"site": "B", "mean": 2.25, "tensor": [[2.48, -0.02, 0], [-0.01, 2.6, 0], [0, 0, 1.68]]}, {"site": "C1", "mean": 0.02, "tensor": [[0.05, -0.08, -0.1], [-0.07, -0.02, -0.13], [-0.04, -0.1, 0.02]]}, {"site": "C2", "mean": 0.71, "tensor": [[0.69, 0.34, 0.13], [0.33, 1.01, 0.23], [0, 0.03, 0.44]]}, {"site": "C3", "mean": 0.01, "tensor": [[0, 0.07, 0.12], [0.09, 0.02, -0.11], [0.07, -0.06, 0.01]]}, {"site": "C4", "mean": 0.73, "tensor": [[1.03, 0.34, -0.25], [0.36, 0.73, -0.12], [-0.03, -0.01, 0.42]]}, {"site": "O1", "mean": -1.34, "tensor": [[-1.24, -0.62, 0.08], [-0.62, -1.78, 0.09], [0.12, 0.12, -1.0]]}, {"site": "O2", "mean": -1.34, "tensor": [[-1.71, 0.65, -0.08], [0.66, -1.33, 0.1], [-0.15, 0.12, -0.98]]}], "infrared_active_frequencies_cm-1": [20, 37, 43, 53, 58, 60, 68, 72, 80, 82, 102, 106, 109, 122, 125, 128, 136, 138, 141, 156, 157, 163, 171, 172, 177, 236, 241, 243, 244, 266, 277, 277, 291, 296, 300, 302, 324, 354, 354, 363, 371, 373, 384, 419, 521, 639, 640, 644, 645, 752, 806, 806, 808, 810, 810, 811, 875, 878, 880, 880, 934, 951, 1009, 1009, 1011, 1019, 1032, 1080, 1081, 1085, 1107, 1109, 1114, 1122, 1124, 1124, 1136, 1160, 1167, 1175, 1175, 1178, 1183, 1183, 1187, 1291, 1296, 1297, 1304, 1304, 1305, 1369, 1373, 1374, 1377, 1377, 1378, 1394, 1395, 1396, 1401, 1406, 1406, 1463, 1464, 1465, 1465, 1473, 1474, 1478, 1480, 1480, 1484, 1484, 1487, 1505, 1506, 1507, 1513, 1516, 1526, 2949, 2949, 2951, 2951, 2952, 2953, 2983, 2983, 2983, 2986, 2986, 2988, 3013, 3013, 3013, 3017, 3018, 3018, 3087, 3087, 3087, 3088, 3089, 3089, 3095, 3096, 3096, 3104, 3105, 3105], "permittivity_that_each_adds": null, "other_optical_frequencies_cm-1": [31, 46, 88, 117, 121, 133, 159, 166, 265, 297, 301, 328, 364, 379, 417, 522, 753, 808, 809, 932, 951, 1018, 1110, 1114, 1159, 1168, 1178, 1188, 1290, 1302, 1370, 1378, 1395, 1402, 1464, 1466, 1480, 1487, 1505, 1523, 2951, 2954, 2983, 2987, 3013, 3017, 3087, 3088, 3096, 3104], "highest_polar_longitudinal_frequency_cm-1": 3105}, "ground_state": {"method": "r²SCAN+rVV10", "program": "dft", "energy_above_hull_meV_per_atom": 108, "magnetic_order": "none"}, "notes_on_the_results": {"notes": ["The static permittivity is too unsure to count as a result. A polar vibration, at 20 cm⁻¹, is too near zero to tell whether the crystal would distort, since for such a vibration a real frequency under 56 cm⁻¹ can't be told from an imaginary one. As calculated, the static permittivity would be 2.81 along a, 3.34 along b and 2.30 along c, with a mean of 2.82. The polar vibrations' mean frequency, weighted by what each adds and taken over inverse squares, is only roughly 50 cm⁻¹.", "The lowest optical vibration's kinetic energy is 38% C, 30% O, 14% Na and 13% H, and the highest one's 91% H.", "The remaining notes are on the crystal's structure and ground state.", "Its volume ends 7% smaller than in the measured structure from which it began. The calculation leaves out thermal and zero-point expansion."]}, "run_times": {"this_property": ["r²SCAN+rVV10 finite-difference Γ-point phonons with their ground state (68 atoms, 18 k-points): 20 min on 16 vCPUs (Intel Xeon).", "r²SCAN DFPT permittivity and Born charges with their ground state (68 atoms, 18 k-points, further k-points of its own for the field's response): 32 s on 16 vCPUs (Intel Xeon).", "Together these used 5.6 vCPU-hours."]}}